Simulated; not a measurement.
{"formula": "Na3ZrV2Se6", "space_group": "C2/m", "property": "altermagnetism and spin splitting", "method": {"name": "r²SCAN", "program": "dft", "known_error": "Its classing of a given order agreed with a second analysis for all 137 antiferromagnets in our tests, so it is as sure as the calculated order and structure."}, "notes": ["The remaining notes are on the crystal's structure and ground state.", "r²SCAN can choose the wrong magnetic order, or give one to a crystal that really has none."], "caution": "The crystal's structure or ground state is in some doubt; see the notes after the results.", "structure": {"cell": {"a": 6.553, "b": 11.502, "c": 7.273, "beta": 107.7}, "sites": [["Na", "2a", 0, 0, 0], ["Na", "4g", 0, 0.3369, 0], ["Zr", "2d", 0, 0.5, 0.5], ["V", "4h", 0, 0.1721, 0.5], ["Se", "4i", 0.2287, 0, 0.7116], ["Se", "8j", 0.244, 0.3308, 0.7177]], "relaxed_in": "r²SCAN", "starting_structure": "a calculated one from the Alexandria database"}, "values": {"is_altermagnet": false, "largest_spin_moment_within_a_sphere_μB": 2.14}, "ground_state": {"method": "r²SCAN", "program": "dft", "energy_above_hull_meV_per_atom": 0, "magnetic_order": "antiferromagnetic"}, "notes_on_the_results": {"notes": ["In the calculated order, spins are opposed in half of the V–V pairs at 3.73 Å and in none at 3.96 Å. The real crystal's pattern can be another.", "It isn't an altermagnet, since a translation takes one spin's atoms to the other's, which makes the two spins' bands the same at every k-point. None of the orders that were searched is one.", "The remaining notes are on the crystal's structure and ground state.", "In its magnetic order, a distortion strains the crystal by up to 0.8% and shifts atoms by up to 0.09 Å, which is averaged out in the structure that is given.", "Without a U, the gap in r²SCAN of a compound with moments on an open d shell can be several times too narrow."]}}